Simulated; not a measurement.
{"formula": "La2SeS2", "space_group": "P-3m1", "property": "refractive index and optical absorption", "method": {"name": "r²SCAN+rVV10 by independent particles, moved to HSE06's gap, without excitons, local fields, phonons or spin–orbit coupling", "program": "dft", "known_error": "In our tests on 54 crystals with direct gaps over 1.2 eV, it missed the refractive index measured below the gap by 3% on average, while Abbe numbers were about a quarter too high, and absorption near the edge was often only half the measured."}, "notes": ["r²SCAN+rVV10 misplaces the f levels of La, so the transitions from or to them are unreliable.", "The onsets share the error of HSE06's gap. In our tests on 150 semiconductors to which it gave 1 to 4 eV, HSE06 missed the measured gap by 0.3 eV on average, and was up to about 1 eV too narrow in ionic ones.", "The remaining notes are on the crystal's structure and ground state.", "The gap in r²SCAN+rVV10 is typically 20 to 30% too narrow, by our tests."], "caution": "The crystal's structure or ground state is in some doubt; see the notes after the results.", "values": {"refractive_index_at_long_wavelengths": 2.52, "electronic_permittivity": 6.35, "refractive_index_at_589_nm": 2.69, "refractive_index_at_589_nm_by_polarisation": {"across c": 2.71, "along c": 2.66}, "birefringence_at_long_wavelengths": 0.047, "birefringence_at_589_nm": 0.051, "abbe_number": 11, "onset_of_direct_absorption_at_1_per_μm_eV": 3.2, "onset_above_band_gap_eV": 0.23, "onset_of_direct_absorption_at_10_per_μm_eV": 3.56, "direct_absorption_at_589_nm_per_μm": 0, "efficiency_of_an_ideal_solar_cell_0.5_μm_thick_by_direct_absorption_percent": 2.7}, "structure": {"cell": {"a": 4.666, "c": 7.375}, "sites": [["La", "2d", "1/3", "2/3", 0.2494], ["Se", "1a", 0, 0, 0], ["S", "2d", "1/3", "2/3", 0.6429]], "relaxed_in": "r²SCAN+rVV10", "starting_structure": "a calculated one, made by putting other elements into a structure from the Materials Project or the Crystallography Open Database and relaxing it with the learned potential PET-OMat"}, "ground_state": {"method": "r²SCAN+rVV10", "program": "dft", "energy_above_hull_meV_per_atom": 34, "magnetic_order": "none"}, "notes_on_the_results": {"notes": ["Every transition is moved up by 0.45 eV, which makes the least direct gap 3.13 eV, as in HSE06. The band gap in HSE06 is 2.97 eV, and without phonons nothing is absorbed between the two.", "The transition across r²SCAN+rVV10's least direct gap, at Γ, is allowed: its Kane energy 2|p|²/m is 1.88 eV, as a mean over polarisations (2.8 across c and 0.00 along c). That is summed over the 2 transitions within about 0.03 eV of the lowest.", "Some polarisation reaches 1 per μm at 3.17 eV, and at 3.26 eV all of them do, a spread of 0.09 eV. By axis, it is first reached at 3.17 eV across c and 3.26 eV along c.", "Up to 10 eV, the mean ε₂, smoothed, has peaks of 11 at 4.7 eV and 9.7 at 6.7 eV.", "Sunlight (AM1.5G) offers 2.0 mA/cm² above the band gap of 2.97 eV, of which a film 500 nm thick on a mirror, with no reflection at its front, absorbs 1.1 by direct transitions. With only the radiative loss of a perfect absorber with that gap, a film's efficiency would be 2.7%.", "The remaining notes are on the crystal's structure and ground state.", "The crystal lies 34 meV per atom above another structure of this formula, one from our own calculations in space group Pnma."]}, "run_times": {"this_property": ["HSE06 single point with band energies (5 atoms, 75 k-points, bands at 5 k-points): 11 s on 16 vCPUs (AMD EPYC).", "r²SCAN+rVV10 single point with independent-particle optics, 2 runs (5 atoms, 144 k-points): 11 s (1 k-point for the optics, 36 empty bands) and 3.9 min (50 empty bands) on 4 vCPUs (AMD EPYC).", "Together these used 19 vCPU-minutes."]}}